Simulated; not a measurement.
{"title": "A matched pair for the selective deposition of Al₂O₃: Al(iBu)₃, with BuSH as the inhibitor, on Cu(111) and on SiOCH", "precursor": "Al(iBu)₃ [triisobutylaluminium]", "inhibitor": "BuSH [butanethiol]", "co-reactant": "H₂O [water]", "series": ["Selective deposition: each precursor, after BuSH [butanethiol], on two surfaces. The first is bare Cu(111), and the second is methylated amorphous SiO₂ (a model of SiOCH), with 2.8 Si–CH₃ and 1.4 OH per nm²"], "method": "Plane-wave PAW DFT, on periodic slabs. Learned potentials quenched any glass and proposed the poses and paths, and r²SCAN+rVV10 refined the lowest, so it gives the structures, bond lengths and charges. The other functionals' energies are single points on those structures, with hybrids only where the slab has a gap. A lower pose or path may exist, and only a few sorts of first reaction were searched. On a layer those were up to three sorts at what is left of the surface, and one attack on the inhibitor.", "known_errors": "Such calculations failed our test of whether they predict a measured selectivity. A kinetic rule, which we fixed beforehand, turned their energies into a call of growth on one surface, on the other, or with no selectivity. It was right for 22 of 50 published cases (44%), where always saying “no selectivity” is right for 25. Of the 25 selective cases it got 6 and had 3 backwards, and it called 9 of the other 25 selective. Where all the functionals agreed it was right for 19 of 38. On 24 further cases it got 11, as does that same guess. This tests the slabs, the energies and that rule together, and says nothing of any one energy's accuracy. The simpler comparisons of rates that are given here weren't tested themselves, and neither they nor the methods' agreement should be read as a forecast of whether or where a film grows. Each surface is one small, ideal patch, which is taken to stay as it is. A rate is that of the most reactive site that was found, however scarce, so a face with few such sites can seem as reactive as one with many. Steps, grain boundaries, dirt, later reactions, the precursor's decomposition in the gas and the growth of nuclei are left out, so a ratio of first steps' rates isn't a film's selectivity. This method's transition states missed our check against measurements: r²SCAN+rVV10 put 18 of 19, mostly of small molecules on silicon and metals, lower against the gas than experiments do, and was off by 0.38 eV on average (76% of their mean size, or 3.7 decades in a rate at 250 °C), and rev-vdW-DF2 by 0.30 eV (59%). A second check judged r²SCAN+rVV10's mean errors by pass marks that we fixed beforehand. Its measurements are mostly of small molecules, and its desorptions mostly of weakly bound ones, near 200 K. The 55 free-energy barriers to desorption from metals were 22% off, mostly too high, which passes, but is no better than guessing one value for all (rev-vdW-DF2 was 30% off, mostly too low, and misses). Without Au and Ag r²SCAN+rVV10's error is 32%, which would miss. The 31 on bare oxides and graphite were 18% off, which passes (rev-vdW-DF2 was 29% off, and misses). The 20 prefactors of desorption were 1.5 decades off, mostly too high, which only just passes, but is no better than guessing one value for all. The 16 free-energy barriers to a first reaction on metals were 26% off, mostly too low, which misses (rev-vdW-DF2 was 26% off, mostly too low, and misses). The 14 free-energy barriers to a layer's decomposition on metals were 51% off, mostly too high, which misses, and is no better than guessing one value for all (rev-vdW-DF2 was 50% off, and misses). The worst was four times too high, in a perfect layer that left its fragments no free site, and 3 more layers gave no value. The 10 chances that a precursor reacts at a collision were 4.2 decades off, too high in 8, which misses, and is no better than guessing one value for all (rev-vdW-DF2 was 4.0 decades off, too high in 8, and misses). About half of those references are our estimates from the dose that saturates a face, whereas the calculation is for its best site. The 12 chances that H₂ or CH₄ reacts at a collision with a metal were 1.6 decades off, too high in 12, which passes (rev-vdW-DF2 was 1.0 decades off, too high in 10, and passes). The 43 full layers' densities were 27% off, which misses. On metals the outcome was right for 42 of 43 molecules that react on heating, and 18 of 27 that leave whole, which misses. Another 5 of its slowest cases hadn't ended. No rate was checked for a precursor of Mo, Ru or Hf, on a native oxide, or for any precursor on a layer. The SiOCH slab may not be in its lowest form. ", "definitions": "Energies are electronic ones, in eV, with no zero-point term. A binding energy, a top and a reaction energy count from the surface and the molecule apart, and are negative where they lie lower. A reaction's top is its highest saddle, or what stands in for one, and its products may lie higher still. Its barrier is that top above the whole molecule's bound state, as it's given. No barrier was searched between that state and the gas or a path's start, so the desorption barrier is taken as the binding's size. A reaction's values are those of the site where its path was followed, and its product may lie lower at another. A table of the fastest reaction's rates takes each method's own fastest at each temperature. But on a layer each reaction's way in from the gas was followed too, and gives the top where it's the harder step. A layer's loss counts from the intact layer, with any co-reactant apart. It's that of one of the better-held molecules, so a weaker one may go sooner, and the last ones later. A method that has no value for it is given r²SCAN+rVV10's in the fates. Those and the uptakes are a freshly dosed layer's, before any co-reactant. A star marks what is bound to the surface, and ·H a molecule or ligand that has taken up a hydrogen.", "rates": {"about": "Rates are by transition-state theory, from each named method's energies on r²SCAN+rVV10's structures, with a value for each temperature. The spread is the range of the methods' logarithms. rev-vdW-DF2 and optB88-vdW are close kin, so their agreement shows little. Gases are ideal, with their translation, rigid rotation, symmetry number and spin. Calculated vibrations are r²SCAN+rVV10's harmonic ones, of the whole molecule and of the surface's light atoms that it engages. A small imaginary one counts as real, and any under 50 cm⁻¹ is raised to that. Estimated vibrations come from a rule of ours, which turns a gas's rigid motions into soft vibrations and is fitted to calculated ones, so their prefactors are only typical ones. On 919 calculated states, most of them outside that fit, it misses the free energy's thermal part by 12% on average (about 13-fold in a rate at 280 °C), and by far more with bulky ligands, so it's shifted to match a like calculated state where there is one. For a bulky precursor that is bonded or reacting on an insulator's layer, that shift instead comes from fits of ours to how tightly its structure is held, made on about 4,000 calculated states. With each face left out in turn, they miss those states' thermal part by 5% on average (about threefold in a rate at 250 °C). They're less sure in the most crowded states, and at a top that is no saddle. On a conductor's layer the same fits are used, and are less sure, since they were made on insulators. They're corrected there by half of their mean miss on the clean face, for that precursor or else for others. Every site is taken to cover 0.2 nm², to match the calculated one, to ignore its neighbours and to trap each molecule that strikes it while it's empty. Desorption follows from that by detailed balance. “At once” marks a constant over kT/h, about 10¹³ s⁻¹, where this theory fails and no spread is given. A reaction's rate is how fast an unreacted site is converted for good, if that were its only reaction. A product can fall back until its by-product leaves, or until a further step uses it up, which is assumed to take a second. Only the time that a site spends unreacted is counted, so a rate can exceed that step's. A layer's group that leaves as a molecule counts as lost only once it's in the gas. An H atom that splits off an arriving molecule on a metal is assumed not to return. The rate includes the wait for a molecule, so it can't exceed the collisions, and methods that all reach that limit may still differ on the barrier. Tunnelling, other conformers and a weakly bound molecule's free gliding are left out, so the spread isn't the whole error. These are single steps on an ideal face, and not rates of growth.", "celsius": [150, 250, 350], "pressures_Pa": {"precursor": 10, "inhibitor": 100, "co-reactant": 100}}, "surfaces": {"Cu(111)": {"is": "bare Cu(111)", "work_function_eV": {"r²SCAN+rVV10": 4.94}}, "SiOCH": {"is": "methylated amorphous SiO₂ (a model of SiOCH), with 2.8 Si–CH₃ and 1.4 OH per nm²", "note": "This is one patch of 1.5 nm² of one glass, whose sites differ from each other and from other patches'. It has strained small rings, and hollows about 5 Å deep. Its methyls are all on top, where a real low-k film also has them inside, and often pores.", "slab's_band_edges_from_the_vacuum_eV": {"r²SCAN+rVV10": {"highest_filled": -7.73, "lowest_empty": -1.43}, "HSE06-D3(BJ)": {"highest_filled": -8.57, "lowest_empty": -1.24}}}}, "precursor_on_the_clean_surfaces": {"Cu(111)": {"cell": "1.48 nm², 108 atoms before the gas, 3×3 k-points and 510 eV", "whole_molecule": {"held_by": "3 bonds between its Al and the face's Cu", "shortest_distances_Å": {"its Al to the face's Cu": 2.73}, "its_most_stretched_bond": "Al–C, by 3%", "bader_charge_of_the_bound_molecule_e": 0.01, "binding_energy_eV": {"r²SCAN+rVV10": -1.83, "rev-vdW-DF2": -1.35, "optB88-vdW": -1.56, "spread": "0.48 eV (26%)"}, "vibrations": "calculated", "desorption": {"log10_prefactor_per_second_at_250_C": 18.6, "log10_rate_constant_per_second": {"r²SCAN+rVV10": [-3.7, 0.6, 3.5], "rev-vdW-DF2": [2.1, 5.3, 7.4], "optB88-vdW": [-0.4, 3.2, 5.7], "spread": [5.8, 4.7, 3.9]}}}, "fastest_reaction_by_r²SCAN+rVV10_at_250_C": {"equation": "Al(iBu)₃ → AlC₈H₁₈* + C₄H₈* + H*, in which further bonds part too", "doubts": ["Some of these results are doubtful; see the notes after them."], "sort": "scission of one of its C–H bonds", "lengths_at_its_top_Å": {"C–H, parting": 1.76}, "bader_charge_of_the_gas's_atoms_at_its_end_e": 0.2, "reaction_energy_eV": {"r²SCAN+rVV10": -2.01, "rev-vdW-DF2": -1.48, "optB88-vdW": -1.65, "spread": "0.53 eV (26%)"}, "vibrations": "calculated", "log10_prefactor_per_second_at_250_C": 12.4, "notes_on_the_results": {"doubts": ["By r²SCAN+rVV10 at 250 °C its H could return within a second, so its rate holds only if that H is carried off.", "Another proposed path, which might be lower, came to nothing in DFT.", "Bonds other than its own changed too, and the energies include that.", "Its reaction energy is that of a lower form of the product, to which no way was calculated."]}}, "other_reactions": [{"equation": "Al(iBu)₃ → Al(iBu)₂* + iBu*", "r²SCAN+rVV10": {"reaction_energy_eV": -1.92}, "notes_on_the_results": {"doubts": ["At 250 °C its product mostly falls back."]}}]}, "SiOCH": {"cell": "1.45 nm², 109 atoms before the gas, 1×1 k-points and 540 eV", "doubts": ["Some of these results are doubtful; see the notes after them."], "whole_molecule": {"held_by": "1 bond between its Al and the face's O", "shortest_distances_Å": {"its Al to the face's O": 2.02}, "bader_charge_of_the_bound_molecule_e": 0.04, "binding_energy_eV": {"r²SCAN+rVV10": -1.3, "rev-vdW-DF2": -1.16, "optB88-vdW": -1.57, "HSE06-D3(BJ)": -1.4, "ωB97M-V": -1.39, "spread": "0.41 eV (32%)"}, "vibrations": "calculated", "desorption": {"log10_prefactor_per_second_at_250_C": 20.0, "log10_rate_constant_per_second": {"r²SCAN+rVV10": [5.7, 8.5, 10.3], "rev-vdW-DF2": [7.4, 9.9, 11.5], "optB88-vdW": [2.5, 5.9, 8.1], "HSE06-D3(BJ)": [4.6, 7.5, 9.5], "ωB97M-V": [4.6, 7.6, 9.6], "spread": [4.9, 4.0, 3.4]}}}, "fastest_reaction_by_r²SCAN+rVV10_at_250_C": {"equation": "O–H* + Al(iBu)₃ → O–Al(iBu)₂* + isobutane", "sort": "exchange of its iBu with the face's O–H", "lengths_at_its_top_Å": {"O–H, parting": 1.11, "Al–C, parting": 2.09, "H–C, forming": 1.6, "Al–O, forming": 1.91}, "reaction_energy_with_the_by_product_in_the_gas_eV": {"r²SCAN+rVV10": -2.38, "rev-vdW-DF2": -2.27, "optB88-vdW": -2.54, "HSE06-D3(BJ)": -2.43, "ωB97M-V": -2.42, "spread": "0.27 eV (11%)"}, "desorption_barrier_of_the_by_product_eV": {"r²SCAN+rVV10": 0.38, "rev-vdW-DF2": 0.33, "optB88-vdW": 0.51, "HSE06-D3(BJ)": 0.42, "ωB97M-V": 0.43, "spread": "0.18 eV (47%)"}, "vibrations": "calculated", "log10_prefactor_per_second_at_250_C": 13.1}, "notes_on_the_results": {"doubts": ["The bound molecule comes within 2.8 Å of its periodic image, so its energy includes that contact."]}}}, "inhibitor_on_the_clean_surfaces": {"Cu(111)": {"cell": "0.88 nm², 64 atoms before the gas, 4×4 k-points and 510 eV", "whole_molecule": {"held_by": "1 bond between its S and the face's Cu", "shortest_distances_Å": {"its S to the face's Cu": 2.34}, "bader_charge_of_the_bound_molecule_e": 0.05, "binding_energy_eV": {"r²SCAN+rVV10": -1.14, "rev-vdW-DF2": -0.9, "optB88-vdW": -1.0, "spread": "0.24 eV (21%)"}, "vibrations": "calculated", "desorption": {"log10_prefactor_per_second_at_250_C": 17.3, "log10_rate_constant_per_second": {"r²SCAN+rVV10": [4.6, 7.0, 8.7], "rev-vdW-DF2": [7.4, 9.3, 10.6], "optB88-vdW": [6.3, 8.4, 9.9], "spread": [2.8, 2.3, 1.9]}}}, "fastest_reaction_by_r²SCAN+rVV10_at_250_C": {"equation": "BuSH → SBu* + H*, by S–H scission", "doubts": ["Some of these results are doubtful; see the notes after them."], "sort": "scission of its S–H bond", "lengths_at_its_top_Å": {"S–H, parting": 1.67}, "bader_charge_of_the_gas's_atoms_at_its_end_e": -0.68, "reaction_energy_eV": {"r²SCAN+rVV10": -1.89, "rev-vdW-DF2": -1.42, "optB88-vdW": -1.44, "spread": "0.47 eV (25%)"}, "vibrations": "calculated", "log10_prefactor_per_second_at_250_C": 13.1, "notes_on_the_results": {"doubts": ["Its reaction energy is that of a lower form of the product, to which no way was calculated."]}}, "other_reactions": [{"equation": "BuSH → SH* + C₄H₉*", "doubts": ["Some of these results are doubtful; see the notes after them."], "r²SCAN+rVV10": {"reaction_energy_eV": -1.34}, "notes_on_the_results": {"doubts": ["At 250 °C its product mostly falls back.", "Its reaction energy is that of a lower form of the product, to which no way was calculated."]}}]}, "SiOCH": {"cell": "1.45 nm², 109 atoms before the gas, 1×1 k-points and 540 eV", "whole_molecule": {"held_by": "1 hydrogen bond between its S and the face's H and 1 hydrogen bond between its H and the face's O", "shortest_distances_Å": {"its S to the face's H": 2.22, "its H to the face's O": 2.27}, "bader_charge_of_the_bound_molecule_e": 0.06, "binding_energy_eV": {"r²SCAN+rVV10": -0.76, "rev-vdW-DF2": -0.75, "optB88-vdW": -0.96, "HSE06-D3(BJ)": -0.87, "ωB97M-V": -0.77, "spread": "0.21 eV (28%)"}, "vibrations": "calculated", "desorption": {"log10_prefactor_per_second_at_250_C": 16.9, "log10_rate_constant_per_second": {"r²SCAN+rVV10": [9.3, 10.8, 11.7], "rev-vdW-DF2": [9.4, 10.8, 11.8], "optB88-vdW": [6.8, 8.8, 10.1], "HSE06-D3(BJ)": [7.9, 9.6, 10.8], "ωB97M-V": [9.1, 10.6, 11.6], "spread": [2.6, 2.0, 1.7]}}}, "fastest_reaction_by_r²SCAN+rVV10_at_250_C": {"equation": "OH* + BuSH → SBu* + H₂O", "sort": "condensation of its S–H with the face's O–H group", "lengths_at_its_top_Å": {"S–H, parting": 1.76, "Si–O, parting": 1.8, "H–O, forming": 1.11, "Si–S, forming": 2.4}, "reaction_energy_with_the_by_product_in_the_gas_eV": {"r²SCAN+rVV10": 0.29, "rev-vdW-DF2": 0.25, "optB88-vdW": 0.14, "HSE06-D3(BJ)": 0.13, "ωB97M-V": 0.24, "spread": "0.16 eV (55%)"}, "desorption_barrier_of_the_by_product_eV": {"r²SCAN+rVV10": 0.32, "rev-vdW-DF2": 0.26, "optB88-vdW": 0.31, "HSE06-D3(BJ)": 0.26, "ωB97M-V": 0.28, "spread": "0.06 eV (19%)"}, "vibrations": "calculated and estimated", "log10_prefactor_per_second_at_250_C": 11.5}, "other_reactions": [{"equation": "BuSH → SBu* + H*, by S–H scission, opening one of the face's Si–O bonds", "r²SCAN+rVV10": {"reaction_energy_eV": -0.4}, "notes_on_the_results": {"doubts": ["At 250 °C its product mostly falls back."]}}]}}, "inhibitor_layers": {"Cu(111)": {"form": "a layer of C₄H₉S from BuSH, held by S–Cu bonds (BuSH → C₄H₉S* + ½ H₂)", "molecules_in_the_cell": 9, "molecules_per_nm2": 6.1, "height_Å": 7.9, "bonds_to_the_face": {"S–Cu": {"for_each_molecule": 3.0, "mean_Å": 2.31}}, "share_of_the_face_hidden_from_above": 0.97, "widest_opening_from_above_Å": 0.4, "widest_opening_with_one_missing_Å": 2.2, "energy_of_adding_the_first_eV": {"r²SCAN+rVV10": -1.59, "rev-vdW-DF2": -1.2, "optB88-vdW": -1.23, "spread": "0.39 eV (25%)"}, "loss_by_heat": {"equation": "C₄H₉S* → C₄H₉* + S*", "doubts": ["Some of these results are doubtful; see the notes after them."], "reaction_energy_eV": {"r²SCAN+rVV10": 1.39, "rev-vdW-DF2": 1.29, "optB88-vdW": 1.25, "spread": "0.14 eV (10%)"}, "vibrations": "calculated and estimated", "log10_rate_of_crossing_its_top_per_molecule_per_second": {"r²SCAN+rVV10": [-5.1, -1.6, 0.7], "rev-vdW-DF2": [-3.7, -0.5, 1.7], "optB88-vdW": [-3.4, -0.3, 1.9], "spread": [1.7, 1.3, 1.2]}, "notes_on_the_results": {"doubts": ["By r²SCAN+rVV10 at 250 °C its product mostly falls back, so its rate of crossing is an upper limit on its decomposing by this path.", "In C₄H₉S* → C₄H₉* + S* nothing was followed to the gas. Its products lie where the path ended, which may be far above their lowest places. So the molecule may decompose nearly as fast as it crosses that top."]}}, "loss_by_H₂O": {"equation": "C₄H₉S* + H₂O → BuSH + OH*", "doubts": ["Some of these results are doubtful; see the notes after them."], "reaction_energy_with_the_by_product_in_the_gas_eV": {"r²SCAN+rVV10": 1.75, "rev-vdW-DF2": 1.65, "optB88-vdW": 1.76, "spread": "0.11 eV (6%)"}, "the_same_with_the_product_settled_to_a_lower_form_which_the_rates_do_not_use_eV": {"r²SCAN+rVV10": 1.51, "rev-vdW-DF2": 1.42, "optB88-vdW": 1.52, "spread": "0.10 eV (7%)"}, "vibrations": "calculated", "notes_on_the_results": {"doubts": ["A stretch of its way has no located saddle, and a higher one may lie there.", "This is of H₂O's binding. No bound state of the whole molecule was found."]}}}, "SiOCH": {"no_layer": "No layer was built, since by r²SCAN+rVV10 the whole molecule leaves within a second even at 100 °C, and no reaction that was found would leave a lasting product within an hour at 1 kPa and up to 400 °C."}}, "precursor_on_a_full_layer": {"Cu(111)": {"note": "These take the layer as given, though r²SCAN+rVV10 doesn't show it to stay at 350 °C.", "cell": "1.48 nm², with 234 atoms in the slab and its layer, 2×2 k-points and a cutoff of 510 eV", "whole_molecule": {"held_by": "no bond or hydrogen bond, going by distances", "shortest_distances_Å": {"its Al to an inhibitor's H": 2.48}, "height_of_its_Al_above_the_undisturbed_layer's_highest_heavy_atom_Å": 3.0, "bader_charge_of_the_bound_molecule_e": 0.0, "binding_energy_eV": {"r²SCAN+rVV10": -0.59, "rev-vdW-DF2": -0.57, "optB88-vdW": -0.89, "spread": "0.32 eV (54%)"}, "vibrations": "estimated", "desorption": {"log10_rate_constant_per_second": {"r²SCAN+rVV10": ["at once", "at once", "at once"], "rev-vdW-DF2": ["at once", "at once", "at once"], "optB88-vdW": [10.2, 12.0, "at once"]}}}}}, "precursor_on_a_layer_with_one_molecule_missing": {"Cu(111)": {"note": "These take the layer as given, though r²SCAN+rVV10 doesn't show it to stay at 350 °C.", "cell": "1.48 nm², with 220 atoms in the slab and its layer, 2×2 k-points and a cutoff of 510 eV", "whole_molecule": {"held_by": "no bond or hydrogen bond, going by distances", "shortest_distances_Å": {"its Al to an inhibitor's H": 2.59}, "height_of_its_Al_above_the_undisturbed_layer's_highest_heavy_atom_Å": 2.6, "bader_charge_of_the_bound_molecule_e": 0.01, "binding_energy_eV": {"r²SCAN+rVV10": -0.74, "rev-vdW-DF2": -0.66, "optB88-vdW": -1.01, "spread": "0.35 eV (47%)"}, "vibrations": "estimated", "desorption": {"log10_rate_constant_per_second": {"r²SCAN+rVV10": [12.0, "at once", "at once"], "rev-vdW-DF2": ["at once", "at once", "at once"], "optB88-vdW": [8.7, 10.8, 12.1]}}}, "fastest_reaction_by_r²SCAN+rVV10_at_250_C": {"equation": "Al(iBu)₃ → C₁₂H₂₆Al* + H*, by C–H scission", "doubts": ["Some of these results are doubtful; see the notes after them."], "sort": "scission of one of its C–H bonds", "lengths_at_its_top_Å": {"C–H, parting": 1.79}, "reaction_energy_eV": {"r²SCAN+rVV10": 1.09, "rev-vdW-DF2": 1.17, "optB88-vdW": 0.67, "spread": "0.50 eV (46%)"}, "vibrations": "estimated", "log10_prefactor_per_second_at_250_C": 11.3, "notes_on_the_results": {"doubts": ["By r²SCAN+rVV10 at 250 °C its H could return within a second, so its rate holds only if that H is carried off."]}}}}, "comparison": {"about": "These are calculated steps on ideal slabs, and no forecast of whether or where a film grows, even where the methods agree. A rule that we built on such steps called 22 of 50 published cases of selective deposition rightly (44%), where always saying “no selectivity” gets 25. What follows comes from the same states as the rates above. The precursor's uptake is how often an empty site gains it for at least a second. Where the bound molecule stays that long, every collision is assumed to count, less any that a calculated saddle before that state turns back. Otherwise it's the collisions times the chance of its likeliest reaction that leaves its central atom there. It has a range where a product can fall back or carry that atom off, or where the whole molecule, if it ignored its neighbours, would fill most sites but leaves within a second, as the further step that uses that state up takes a second or no time. Where r²SCAN+rVV10 has a by-product leave within that second, its calculated exit is the further step, and gives no range. By our own criterion the inhibitor stays where a lone molecule takes the layer's form within 100 s at 100 Pa, and then can't return to the gas within a second. A form that loses an H to a metal, or an acidic one to a bare metallic nitride's N or a metal's adsorbed O (whose hop to the metal is assumed), stays instead unless it's over 0.2 eV uphill in free energy, with that H adsorbed or gone as H₂ at 0.1 Pa, and always where we lack the H's energy. The layer is then taken to be complete, unless heat removes one of its molecules, or takes one over the top of a scission on a metal (other than a β hydrogen's), within a second, which may only thin it, and the precursor then has no rate. Nor has it where a form that wouldn't last crosses such a top, or loses one of two fragments other than H, sooner than it returns to the gas. Otherwise, where no form stays the surface is taken to be clean, though a few molecules may still break there, and where only another form does, whose layer wasn't calculated, the precursor has no rate. A layer is full by our own cut-off on what a further molecule gains, and a missing molecule's site is as it was before the inhibitor came. Further bonds, cross-links and reactions of a molecule's leftover ligands are left out, and only a few sorts of loss were searched. A form that has given off a by-product is assumed not to return, though on a hydroxylated oxide it might, by taking a neighbouring OH's proton.", "the_inhibitor's_fate": {"Cu(111)": {"r²SCAN+rVV10": ["stays", "stays", "may decompose"], "rev-vdW-DF2": ["stays", "stays", "may decompose"], "optB88-vdW": ["stays", "stays", "thins or decomposes"]}, "SiOCH": {"r²SCAN+rVV10": ["reacts too slowly to stay", "reacts too slowly to stay", "reacts too slowly to stay"], "rev-vdW-DF2": ["reacts too slowly to stay", "reacts too slowly to stay", "reacts too slowly to stay"], "optB88-vdW": ["reacts too slowly to stay", "reacts too slowly to stay", "reacts too slowly to stay"], "HSE06-D3(BJ)": ["reacts too slowly to stay", "reacts too slowly to stay", "reacts too slowly to stay"], "ωB97M-V": ["reacts too slowly to stay", "reacts too slowly to stay", "reacts too slowly to stay"]}}, "log10_of_the_precursor's_uptake_on_Cu(111)_over_that_on_SiOCH": {"without the inhibitor": {"r²SCAN+rVV10": [0.0, 0.0, 0.0], "rev-vdW-DF2": [0.0, -0.5, "-1.1 to 0.2"], "optB88-vdW": [0.0, 0.0, -0.3], "spread": [0.0, 0.5]}}, "at_250_C": {"the inhibitor": "By r²SCAN+rVV10, on Cu(111) the inhibitor stays, and on SiOCH it reacts too slowly to stay. On Cu(111) heat breaks up a better-held molecule of the layer in very roughly 10^2 s (C₄H₉S* → C₄H₉* + S*, +1.4 eV), though its fragments lie so high, where its path ended, that they would nearly always rejoin. What that leaves can differ from the calculated gap.", "without the inhibitor": "By r²SCAN+rVV10, on Cu(111) the precursor is taken up by reacting (Al(iBu)₃ → AlC₈H₁₈* + C₄H₈* + H*, in which further bonds part too), at about 10^4 s⁻¹. On Cu(111) that holds only if the H that it loses doesn't return. On SiOCH the precursor is taken up by reacting (O–H* + Al(iBu)₃ → O–Al(iBu)₂* + isobutane), at about 10^4 s⁻¹. Its calculated uptake is within tenfold on the two by all 3 methods. It's over 1 s⁻¹ on both by all 3 methods."}}, "run_times": {"about": "Measured hours of all the calculations that this pair draws on, most of which other records share. A card is a GPU.", "programs": ["dft", "dft", "PET-MAD-S 1.6.0", "dft-python", "simple-dftd3 1.7"], "r²SCAN+rVV10": {"core_hours": 2621.04}, "rev-vdW-DF2": {"core_hours": 272.0}, "optB88-vdW": {"core_hours": 277.77}, "HSE06-D3(BJ)": {"core_hours": 11.32, "card_hours": 0.04}, "ωB97M-V": {"core_hours": 22.28, "card_hours": 0.08}, "searches, and other runs": {"core_hours": 1144.77, "card_hours": 0.21}}}